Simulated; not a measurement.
{"formula": "Ca4(CN2)N2", "space_group": "Pnma", "property": "point defect", "of": {"defect": "Mg on Ca's site", "site": ["Ca", "4c", 0.1133, 0.25, 0.1718]}, "method": {"name": "r²SCAN supercell at one k-point, searched from several starting structures in PBEsol, corrected for its size, and set against HSE06's band edges", "program": "VASP 6.6.1, with our DFT code for the band edges and the permittivity, and pydefect 0.10.1 for the correction"}, "notes": ["N₂ is taken as no richer than at 1000 K and 1 bar, and all else is at 0 K.", "An electron that might trap itself beside it wasn't sought. Only the nearest neighbours are listed, so longer bonds may be left out. HSE06 often makes so wide a gap too narrow, by a few tenths of an eV or, in the widest, by over 2 eV, so levels may lie further from one edge or both than is given, and one just inside the true gap may be missed. The edges' error also passes into the formation energies of charged states, and of those with a shallow or localised carrier.", "The remaining notes are on the crystal's structure and ground state.", "The gap in r²SCAN is typically 20 to 30% too narrow, by our tests."], "caution": "Some of these results are doubtful; see the notes after them.", "values": {"host_band_gap_eV": 2.79, "stable_charges": [0], "transition_levels": [], "formation_energy_with_fermi_level_at_valence_band_top_eV": {"0": 0.1}, "formation_energy_with_fermi_level_in_mid_gap_eV": 0.1, "growth_for_these_energies": {"favours_the_defect": "most", "chemical_potentials_from_elements_at_0_K_eV": {"Mg": -0.46, "Ca": -0.51}, "in_equilibrium_with": ["solid CaCN₂ from the Materials Project", "solid CaMg₂N₂ from the Materials Project"]}}, "structure": {"cell": {"a": 11.414, "b": 3.555, "c": 13.841}, "sites": [["Ca", "4c", 0.1133, 0.25, 0.1718], ["Ca", "4c", 0.1403, 0.25, 0.7605], ["Ca", "4c", 0.3764, 0.25, 0.8845], ["Ca", "4c", 0.3797, 0.25, 0.46], ["C", "4c", 0.3603, 0.25, 0.0873], ["N", "4c", 0.2332, 0.25, 0.3154], ["N", "4c", 0.2672, 0.25, 0.0423], ["N", "4c", 0.4543, 0.25, 0.1318], ["N", "4c", 0.5003, 0.25, 0.6167]], "relaxed_in": "r²SCAN", "starting_structure": "a calculated one from the Materials Project"}, "ground_state": {"method": "r²SCAN", "program": "our DFT code", "energy_above_hull_meV_per_atom": 0, "magnetic_order": "none"}, "notes_on_the_results": {"notes": ["Charges from +2 to −2 were calculated, in a supercell of 108 atoms whose images lie 10.7 Å apart. There, at one mean-value k-point, away from Γ, VASP relaxed 18 defect structures with PBEsol, and then, with r²SCAN, the best at each charge that the defect held. A relaxation stops, often at its first step in the second functional, once it is predicted to gain under 4 meV more in the first or 8 meV in the second, and that gain is counted. One that runs out of steps may have up to 50 meV left. The size correction (after Kumagai and Oba) uses a static permittivity of 14.1 to 16.0 by axis. Of three sites it is on the one that is lowest at a charge of 0, by 0.33 and 0.72 eV in PBEsol. Its other charges were started only there, and on another site its levels may differ. Of the four sites that Ca has, only three were calculated.", "Aligned by the mean electrostatic potential, HSE06's valence-band top lies 0.48 eV below r²SCAN's, and its conduction-band bottom 0.16 eV above r²SCAN's, whose gap is 2.14 eV with the supercell's settings. Unless it is said below, a deep level stays put while those edges move, so its depth changes by that edge's shift.", "At a charge of 0, it has 4 N at 2.13 to 2.50 Å, where Ca had 4 N at 2.33 to 2.51 Å. At a charge of +1 the defect has the localised hole. It is shared by two N, which close from 3.37 to 3.19 Å and hold 37% of its orbital each.", "The following capture's numbers are only for information, and aren't settled, since the energy of one of its two charges isn't. At a charge of +1 the defect can capture an electron from the conduction-band bottom, which frees 2.36 eV. The atoms then move, by 1.7 amu^½ Å in mass-weighted distance, and give 0.62 eV to phonons, so the emission peaks at 1.75 eV. Of that relaxation, 0.23 eV is the correction for the cell's size, mostly for the ions' polarisation beyond it. The motion and its forces are only those within the cell. By the forces that set off that motion, the phonons' mean energy is 52 meV, and so the Huang–Rhys factor is 12. That makes the band 0.42 eV wide at half its height in the cold, and 0.48 eV at 300 K. The two states' parabolas cross 1.2 eV up, which is the classical barrier to capture without light. Any error in HSE06's gap passes into these energies.", "A hole traps itself beside it by 0.42 eV, and in the perfect crystal by 0.31 eV, so the defect hardly binds it, and the energy and levels at a charge of +1 aren't counted.", "These numbers aren't settled, and are only for information. With the Fermi level at the valence-band top, the formation energy came out at 0.82 eV at a charge of +2 and −0.32 eV at +1. A localised carrier's energy is from an orbital of the distorted cell without it, and moves with its band edge from r²SCAN to HSE06. Counted from the valence-band top, the runs put the level (+1/0) at 0.42 eV."], "on_the_method": {"known_error": "This sort of defect wasn't checked systematically, but donors' levels deeper than 0.1 eV were 0.4 eV from measured ones on average, and anion vacancies' 0.6 eV; formation energies were 0.5 eV off for Schottky and Frenkel pairs, nearly all in halides, and a like calculation of neutral oxygen vacancies was 0.8 eV off."}}, "run_times": {"this_property": ["Our DFT code, r²SCAN single point (36 atoms, 20 k-points): 26 s on 4 vCPUs (Intel Xeon Platinum 8259CL).", "Our DFT code, HSE06 single point with band energies (36 atoms, 24 k-points, bands at 1 k-point): 2.7 min on 32 vCPUs (Intel Xeon).", "Our DFT code, r²SCAN single point with band energies (36 atoms, 48 k-points, bands at 4 k-points): 22 s on 4 vCPUs (AMD EPYC 9R45).", "Our DFT code, r²SCAN DFPT Γ-point phonons, permittivity and Born charges with their ground state (36 atoms, 28 k-points, further k-points of its own for the field's response): 89 s on 16 vCPUs (AMD EPYC).", "pydefect, finite-size charge corrections, 18 runs: 2 to 13 s each on 4 vCPUs, summing to 59 s.", "Its runs, timed or not, include those on the perfect crystal, and any on an element, but not those behind its hull of competing phases."]}}